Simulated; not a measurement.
{"formula": "ZrCoSb", "space_group": "F-43m", "property": "relaxed structure and ground state", "method": {"name": "LAK", "program": "VASP 6.6.1", "in_general": "The crystal is relaxed with density functional theory in VASP, a plane-wave PAW code, using LAK, a meta-GGA functional, with spin. DFT starts from a learned potential's guess (PET-MAD or PET-OMat) where that lies near the starting structure, and from the starting structure too where the guess goes far. A few collinear magnetic orders are tried wherever a moment survives, and the relaxation keeps the starting symmetry unless such an order lowers it. All this is at 0 K, for perfectly ordered crystals, without zero-point energy, spin–orbit coupling, a Hubbard U or long-range dispersion forces. VASP gives the energies, forces and stresses, and our own optimiser moves the atoms and the cell, with the stress corrected for the finite cutoff."}, "structure": {"cell": {"a": 6.155}, "sites": [["Zr", "4a", 0, 0, 0], ["Co", "4c", 0.25, 0.25, 0.25], ["Sb", "4b", 0.5, 0.5, 0.5]], "relaxed_in": "LAK", "starting_structure": "a calculated one from the Open Quantum Materials Database", "before_relaxation": {"space_group": "F-43m", "cell": {"a": 6.069}, "sites": [["Zr", "4a", 0, 0, 0], ["Co", "4c", 0.25, 0.25, 0.25], ["Sb", "4b", 0.5, 0.5, 0.5]]}}, "values": {"volume_Å3_per_atom": 19.44, "density_g_per_cm3": 7.74, "formation_energy_eV_per_atom": -0.568, "band_gap_eV": 1.29, "least_direct_gap_eV": 1.93, "magnetic_order": "none"}, "notes_on_the_results": {"notes": ["Relaxed ZrCoSb: space group F-43m, 3 atoms in the primitive cell, 19.44 Å³ per atom, 7.74 g/cm³", "Neighbours: Zr has 4 Co at 2.67 Å and 6 Sb at 3.08 Å. Co has 4 Sb at 2.67 Å and 4 Zr at 2.67 Å. Sb has 4 Co at 2.67 Å and 6 Zr at 3.08 Å.", "Formation energy: −0.568 eV per atom, from hcp Zr (space group P6_3/mmc), ferromagnetic fcc Co (space group Fm-3m; LAK puts this form 66 meV per atom lower than hcp Co) and rhombohedral Sb (space group R-3m).", "Magnetism: no moments survive from a start with parallel spins.", "Band gap (LAK): 1.29 eV, indirect, from L to X. The least direct gap is 1.93 eV, at X."]}, "run_times": {"this_calculation": ["The learned potential PET-OMat, first guess at the structure, which DFT may not use (3 atoms): 7 s on 4 vCPUs (Intel Xeon).", "VASP, LAK single point, 2 runs (3 atoms): 51 s (7×7×7 k-mesh) and 82 s (5×5×5 k-mesh, spin-polarised, light settings) on 4 vCPUs.", "The learned potential PET-OMat, finite-difference Hessian to precondition DFT's relaxation (3 atoms): 8 s on 4 vCPUs (Intel Xeon).", "VASP, LAK relaxation (3 atoms, 5×5×5 k-mesh, 4 steps): 2.2 min on 4 vCPUs (AMD EPYC).", "VASP, LAK single point with band energies (3 atoms, 6×6×6 k-mesh, bands at 54 k-points): 2.3 min on 4 vCPUs (AMD EPYC).", "Together these used 28 vCPU-minutes."]}}